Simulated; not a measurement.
{"material": "amorphous SiO₂/largely crystalline HfO₂ with an oxide layer of 75% Th and 25% Mo", "family": "dipole layers between amorphous silica and largely crystalline hafnia", "design": {"dopant": "Mo", "codopant": "Th", "share": 75}, "added_cations_1e14_per_cm2": {"Mo": 1.81, "Th": 5.44}, "method": "Learned potentials made this structure. NEP89 quenched the two films, and PET-MAD relaxed them, and then, with every mass set to 25 u, melted the middle of the stack at 5000 K, held it at 3200 K for 4.5 ps, cooled it to 1400 K in 9 ps and then to 100 K, and relaxed it. r²SCAN at 500 eV (PAW, Γ point, dipole correction) then relaxed it for up to 12 steps, towards 0.12 eV/Å. Atoms tagged 0 stayed where the potentials put them, and those tagged 2 moved as one body. The undoped stacks' and crystalline oxides' values were calculated beforehand in the DFT code, with the same PAW files. A threshold shift is the vacuum step of a blank, which is the same stack with a layer of HfO₂, less this stack's.", "check_against_measurements": "This method missed its check: for six elements, differences between mean shifts were 0.32 V off, where 0.25 was allowed and predicting no change gives 0.44. That supports a large change's direction, and not its size. The other quantities are unchecked. No measured shift was compared for Mo. No measured shift was compared for Th.", "limits": "There is no silicon channel, gate metal or fixed charge, and the layer was put at the interface by hand. The potentials have no explicit long-range electrostatics. PET-MAD's energies favour large dipoles more than r²SCAN's do, so it probably exaggerates differences between layers. The slab's free faces can set its gap. The melt's height is fixed by an assumed volume for each oxide, which the added thickness mostly repeats.", "note": "This is one small glass. Its step scatters from glass to glass by 0.6 to 1.2 V, depending on the layer, so only the mean of many is a prediction. A state's shares are as the DFT code divides it among the atoms, and another division would give other shares.", "zero_of_the_shifts": "The blank only adds HfO₂ to HfO₂, which should shift nothing, yet its vacuum step lies 0.26 ± 0.05 V from that of the stack with no layer, for an unknown cause. So the zero of these shifts is unsure by about that much, and those from the blank were mostly more negative than the measured ones.", "threshold_shift_of_all_cells_V": {"mean": -0.302, "standard_error": 0.068, "cells": 125, "mean_from_the_stack_with_no_layer": -0.033}, "r2SCAN": {"vacuum_step_hafnia_less_silica_eV": -1.21, "slab_gap_eV": 1.268, "highest_filled_state_shares": {"O": 0.94, "Si": 0.06, "Hf": 0.0, "Mo": 0.0, "Th": 0.0}, "lowest_empty_state_shares": {"O": 0.39, "Si": 0.01, "Hf": 0.0, "Mo": 0.58, "Th": 0.02}, "threshold_shift_V": 0.443, "largest_force_left_eV_per_angstrom": 0.112, "dopants": {"Mo": {"effective_coordination_number": 3.81, "oxygen_bond_angstrom": 1.779, "share_of_its_oxygens_on_Si": 0.44, "share_of_its_oxygens_on_Hf": 0.22}, "Th": {"effective_coordination_number": 5.34, "oxygen_bond_angstrom": 2.306, "share_of_its_oxygens_on_Si": 0.28, "share_of_its_oxygens_on_Hf": 0.69}}, "Si_O_Si_bridges": 40, "oxygens_on_one_Si": 16, "O_O_bonds": 0}, "structure_from_the_learned_potentials": {"cell_angstrom": [10.5, 10.5, 30.0], "elements": "O Si Si O O Si Si O O Si O O O O O O Si Si O O O O O Si O O O O O Si O O Si Si Si O O O O O Si O Si O O Si O Si O O O O O O Si Si Si O Si O Si O O O O O Si Si Si O O O O O Hf O O O O O Hf O Hf O Hf O O O O Hf O O O O O Hf O Hf Hf O Hf O O Hf Hf O O O O Hf O O Hf O O Hf Hf O Hf Hf O Hf Hf O O O Hf O O O O Hf O Hf O O Hf Hf O O O O O O O O Mo Th O O O O O O O Th Th O O O O Th O Th O O O O Th Mo", "tags": "10001001011011011111001100001111101001110010110010011001110010110010011122221221212122121122222112222121121211221221121211111121211221122211111111111111111111111111111111", "positions_angstrom": [[9.263, 6.821, 14.706], [0.858, 0.258, 6.659], [0.683, 7.931, 6.311], [0.767, 7.976, 7.941], [8.831, 3.046, 10.739], [5.648, 7.048, 6.566], [1.409, 3.101, 6.724], [3.549, 8.834, 14.949], [6.904, 7.275, 5.513], [1.601, 9.097, 11.944], [0.016, 9.561, 12.196], [8.52, 2.298, 8.186], [3.274, 1.53, 10.211], [2.608, 10.344, 12.357], [2.857, 6.079, 8.031], [6.459, 10.126, 19.109], [4.778, 10.349, 16.66], [3.706, 0.883, 11.65], [1.423, 6.032, 10.464], [1.841, 8.947, 10.336], [10.346, 3.455, 6.466], [1.143, 9.414, 5.777], [5.055, 3.779, 14.338], [9.29, 9.188, 11.157], [4.306, 6.373, 5.91], [8.108, 4.556, 6.965], [7.948, 8.412, 7.598], [8.141, 2.042, 5.713], [7.95, 10.079, 11.538], [7.775, 2.684, 9.566], [5.431, 3.346, 11.661], [1.212, 2.777, 10.948], [4.91, 6.914, 11.346], [8.178, 8.204, 5.977], [6.584, 0.067, 10.741], [1.36, 10.481, 8.182], [1.685, 6.778, 5.783], [0.886, 2.081, 13.537], [6.333, 9.448, 9.595], [6.462, 6.987, 11.03], [8.206, 0.493, 6.267], [6.148, 6.028, 7.714], [8.786, 3.792, 12.18], [6.993, 0.261, 7.362], [10.328, 4.291, 12.626], [1.019, 3.156, 16.92], [1.627, 2.932, 8.311], [8.802, 3.104, 6.79], [9.895, 9.463, 9.68], [5.395, 8.51, 7.295], [6.852, 3.969, 9.216], [8.826, 9.934, 16.094], [4.047, 6.683, 10.06], [9.749, 0.4, 6.781], [2.838, 5.842, 6.437], [2.346, 2.85, 9.773], [7.971, 6.432, 10.894], [8.965, 7.615, 11.378], [6.639, 9.308, 8.03], [1.596, 1.596, 6.091], [1.125, 3.284, 12.463], [2.412, 4.269, 6.151], [4.459, 8.174, 12.288], [6.861, 1.473, 10.052], [9.667, 7.594, 5.788], [8.064, 9.692, 5.272], [2.721, 5.779, 9.642], [0.899, 9.18, 9.032], [7.376, 5.182, 8.282], [8.277, 6.046, 9.345], [6.964, 5.198, 16.62], [3.255, 4.18, 9.931], [4.658, 6.722, 22.917], [4.328, 8.472, 24.728], [3.179, 10.222, 24.302], [7.136, 4.972, 24.681], [5.96, 4.996, 21.039], [9.581, 8.475, 24.725], [7.179, 10.226, 22.722], [0.804, 8.428, 21.062], [0.515, 1.472, 23.195], [0.726, 4.994, 21.082], [5.772, 4.972, 23.203], [10.15, 2.394, 16.463], [3.182, 3.222, 24.299], [1.884, 4.978, 24.678], [5.709, 7.223, 14.586], [7.185, 6.716, 22.72], [4.037, 4.533, 17.379], [7.529, 0.372, 17.412], [4.655, 3.222, 22.908], [4.654, 10.225, 22.917], [9.906, 6.726, 22.912], [1.883, 1.472, 24.668], [9.58, 4.978, 24.728], [9.904, 1.532, 19.226], [3.11, 5.022, 20.095], [8.435, 6.723, 24.305], [5.77, 1.474, 23.206], [9.578, 1.468, 24.723], [8.433, 3.223, 24.31], [4.11, 6.95, 18.057], [1.93, 3.226, 22.715], [4.997, 1.352, 19.486], [4.869, 5.258, 19.16], [7.185, 3.223, 22.723], [1.38, 6.935, 18.533], [9.906, 3.226, 22.919], [3.854, 9.684, 17.801], [7.741, 9.951, 20.69], [9.9, 10.222, 22.907], [7.139, 8.472, 24.673], [2.392, 1.082, 14.703], [1.93, 10.22, 22.714], [1.934, 6.722, 22.715], [7.391, 3.217, 20.494], [7.559, 6.613, 20.676], [4.324, 1.477, 24.727], [2.541, 6.151, 17.05], [3.182, 6.721, 24.303], [0.732, 1.649, 20.943], [4.92, 8.485, 19.3], [1.851, 3.394, 20.514], [7.469, 1.729, 15.862], [3.228, 2.052, 19.949], [6.125, 8.46, 21.092], [0.521, 4.976, 23.2], [3.15, 6.148, 14.862], [1.886, 8.474, 24.672], [9.013, 7.595, 17.638], [8.648, 1.433, 20.835], [8.433, 10.222, 24.304], [7.136, 1.477, 24.682], [1.739, 6.721, 20.512], [6.313, 6.822, 19.09], [4.326, 4.968, 24.722], [0.519, 8.476, 23.197], [5.768, 8.474, 23.203], [1.157, 4.703, 16.405], [6.059, 1.621, 21.094], [3.351, 7.921, 20.389], [4.27, 10.219, 20.306], [8.475, 4.854, 20.348], [4.224, 0.628, 15.369], [2.332, 4.253, 12.972], [5.202, 0.245, 11.586], [4.078, 7.51, 14.039], [7.566, 7.264, 16.158], [4.534, 5.758, 12.485], [8.355, 2.789, 13.34], [1.855, 7.843, 12.944], [2.246, 2.346, 16.201], [0.919, 0.189, 18.586], [6.16, 9.461, 16.512], [0.906, 10.461, 15.272], [9.373, 1.248, 14.705], [5.916, 3.379, 16.505], [8.982, 10.27, 18.768], [8.06, 2.226, 18.536], [5.805, 3.393, 19.027], [0.891, 3.101, 18.607], [2.131, 10.172, 20.401], [8.673, 8.256, 20.647], [0.702, 6.24, 14.102], [5.435, 1.224, 17.456], [3.565, 1.993, 12.864], [8.049, 5.215, 11.964], [1.29, 7.413, 15.949], [0.172, 8.948, 17.242], [4.313, 3.903, 12.778]]}, "structure_after_r2SCAN": {"cell_angstrom": [10.5, 10.5, 30.0], "elements": "O Si Si O O Si Si O O Si O O O O O O Si Si O O O O O Si O O O O O Si O O Si Si Si O O O O O Si O Si O O Si O Si O O O O O O Si Si Si O Si O Si O O O O O Si Si Si O O O O O Hf O O O O O Hf O Hf O Hf O O O O Hf O O O O O Hf O Hf Hf O Hf O O Hf Hf O O O O Hf O O Hf O O Hf Hf O Hf Hf O Hf Hf O O O Hf O O O O Hf O Hf O O Hf Hf O O O O O O O O Mo Th O O O O O O O Th Th O O O O Th O Th O O O O Th Mo", "tags": "10001001011011011111001100001111101001110010110010011001110010110010011122221221212122121122222112222121121211221221121211111121211221122211111111111111111111111111111111", "positions_angstrom": [[9.458, 7.119, 14.587], [0.858, 0.258, 6.659], [0.683, 7.931, 6.311], [0.767, 7.976, 7.941], [8.958, 3.17, 10.64], [5.648, 7.048, 6.566], [1.409, 3.101, 6.724], [3.849, 8.927, 14.916], [6.904, 7.275, 5.513], [1.694, 9.188, 11.91], [0.093, 9.614, 12.185], [8.52, 2.298, 8.186], [3.385, 1.582, 10.108], [2.673, 10.472, 12.261], [2.857, 6.079, 8.031], [6.708, 10.437, 18.876], [4.966, 10.579, 16.435], [3.798, 0.977, 11.564], [1.472, 6.025, 10.467], [1.87, 8.964, 10.309], [10.346, 3.455, 6.466], [1.143, 9.414, 5.777], [5.226, 3.859, 14.236], [9.355, 9.217, 11.163], [4.306, 6.373, 5.91], [8.108, 4.556, 6.965], [7.948, 8.412, 7.598], [8.141, 2.042, 5.713], [8.003, 10.07, 11.569], [7.832, 2.73, 9.57], [5.558, 3.426, 11.559], [1.322, 2.82, 10.903], [5.007, 7.005, 11.235], [8.178, 8.204, 5.977], [6.659, 0.089, 10.752], [1.36, 10.481, 8.182], [1.685, 6.778, 5.783], [1.033, 2.28, 13.466], [6.374, 9.488, 9.598], [6.548, 7.038, 10.848], [8.206, 0.493, 6.267], [6.148, 6.028, 7.714], [8.925, 3.909, 12.08], [6.993, 0.261, 7.362], [10.451, 4.442, 12.507], [1.223, 3.37, 16.688], [1.627, 2.932, 8.311], [8.802, 3.104, 6.79], [9.91, 9.509, 9.676], [5.395, 8.51, 7.295], [6.852, 3.969, 9.216], [9.007, 10.04, 15.908], [4.062, 6.772, 10.012], [9.749, 0.4, 6.781], [2.838, 5.842, 6.437], [2.435, 2.892, 9.716], [8.052, 6.476, 10.812], [9.051, 7.64, 11.324], [6.639, 9.308, 8.03], [1.596, 1.596, 6.091], [1.262, 3.46, 12.363], [2.412, 4.269, 6.151], [4.652, 8.285, 12.178], [6.999, 1.496, 10.112], [9.667, 7.594, 5.788], [8.064, 9.692, 5.272], [2.765, 5.812, 9.637], [0.899, 9.18, 9.032], [7.376, 5.182, 8.282], [8.358, 6.027, 9.283], [7.329, 5.414, 16.442], [3.337, 4.225, 9.872], [4.948, 7.06, 22.631], [4.617, 8.809, 24.442], [3.469, 10.56, 24.016], [7.426, 5.31, 24.396], [6.225, 5.359, 20.747], [9.87, 8.813, 24.439], [7.469, 10.563, 22.436], [1.098, 8.76, 20.768], [0.805, 1.81, 22.91], [1.006, 5.321, 20.808], [6.062, 5.309, 22.918], [10.376, 2.517, 16.322], [3.472, 3.56, 24.014], [2.174, 5.315, 24.392], [5.953, 7.301, 14.443], [7.475, 7.054, 22.434], [4.338, 4.806, 17.128], [7.753, 0.58, 17.191], [4.945, 3.56, 22.623], [4.943, 10.563, 22.632], [10.196, 7.064, 22.626], [2.173, 1.81, 24.382], [9.87, 5.315, 24.443], [10.157, 1.844, 18.901], [3.359, 5.331, 19.767], [8.725, 7.06, 24.019], [6.06, 1.812, 22.921], [9.868, 1.806, 24.438], [8.723, 3.561, 24.024], [4.359, 7.252, 17.779], [2.22, 3.564, 22.43], [5.247, 1.665, 19.232], [5.151, 5.574, 18.889], [7.475, 3.561, 22.438], [1.645, 7.24, 18.294], [10.196, 3.564, 22.634], [4.034, 10.001, 17.613], [8.024, 10.28, 20.427], [10.189, 10.56, 22.621], [7.428, 8.81, 24.388], [2.569, 1.269, 14.564], [2.22, 10.557, 22.429], [2.224, 7.06, 22.43], [7.67, 3.529, 20.212], [7.838, 6.952, 20.373], [4.614, 1.815, 24.442], [2.818, 6.352, 16.849], [3.472, 7.059, 24.017], [0.999, 1.956, 20.651], [5.189, 8.801, 19.038], [2.106, 3.708, 20.242], [7.73, 1.88, 15.628], [3.484, 2.369, 19.672], [6.412, 8.77, 20.803], [0.81, 5.314, 22.915], [3.375, 6.262, 14.724], [2.176, 8.812, 24.386], [9.244, 7.798, 17.536], [8.927, 1.792, 20.541], [8.723, 10.559, 24.018], [7.426, 1.814, 24.397], [2.031, 7.037, 20.257], [6.596, 7.161, 18.764], [4.616, 5.306, 24.437], [0.809, 8.814, 22.911], [6.058, 8.811, 22.918], [1.343, 4.905, 16.135], [6.332, 1.95, 20.821], [3.648, 8.213, 20.124], [4.558, 10.536, 20.07], [8.726, 5.178, 20.044], [4.417, 0.788, 15.11], [2.495, 4.39, 12.852], [5.28, 0.322, 11.575], [4.312, 7.625, 13.94], [7.768, 7.51, 16.046], [4.695, 5.848, 12.379], [8.513, 2.887, 13.219], [2.056, 7.97, 12.888], [2.475, 2.553, 16.04], [1.149, 0.468, 18.325], [6.332, 9.665, 16.347], [1.118, 10.608, 15.119], [9.578, 1.321, 14.501], [6.288, 3.6, 16.325], [9.221, 10.561, 18.533], [8.247, 2.494, 18.236], [6.061, 3.697, 18.772], [1.128, 3.411, 18.363], [2.403, 10.513, 20.12], [8.954, 8.589, 20.433], [0.861, 6.377, 14.054], [5.645, 1.472, 17.184], [3.672, 2.122, 12.74], [8.1, 5.284, 11.91], [1.542, 7.611, 15.773], [0.406, 9.106, 17.087], [4.467, 4.004, 12.69]]}, "run_times": ["melt and quench of 2 cells with the learned potential PET-MAD, 64 runs (170 atoms): 2,316 to 6,025 s each on 4 vCPUs (AMD EPYC, Intel Xeon).", "r²SCAN relaxation, 127 runs (170 atoms): 137 to 1,621 s each on 16 vCPUs (AMD EPYC, Intel Xeon).", "HSE06 single point, 4 runs (170 atoms): 528 to 2,302 s each on 16 vCPUs (AMD EPYC, Intel Xeon)."]}